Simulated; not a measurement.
{"formula": "MgTiF5", "space_group": "C2/c", "property": "magnetic ground state among collinear orders", "method": {"name": "r²SCAN+U (U = 1.4 eV on Ti)", "program": "dft", "known_error": "On oxides and halides with a U in our tests, it told rightly whether a magnet has a net moment or is an antiferromagnet in 158 of 184, missed measured ordered moments by 0.3 μB on average, and gave an order to 10 of 11 that really have none. Its competing phases and elements may have used any of our builds. Put on one zero, their energies agreed within 0.13 meV per atom in nine of ten, but about one magnetic run in fifty ended in another state."}, "notes": ["The moments are spins alone, and a site's is that within a sphere whose radius is about 0.4 of its atom's shortest bond.", "In our tests on five chlorides and bromides, the gap in r²SCAN with a U was up to 1.5 eV too narrow. We have tested no fluoride, whose gap may be several eV too narrow.", "A U can give moments to a compound with one d electron that really has none, as it does the metal SrVO₃, and VO₂, whose ions really pair."], "caution": "Some of these results are doubtful; see the notes after them.", "structure": {"cell": {"a": 8.509, "b": 6.25, "c": 7.399, "beta": 115.95}, "sites": [["Mg", "4e", 0, 0.4729, 0.25], ["Ti", "4a", 0, 0, 0], ["F", "4e", 0, 0.1369, 0.25], ["F", "8f", 0.0202, 0.3094, 0.9509], ["F", "8f", 0.2466, 0.0364, 0.6354]], "relaxed_in": "r²SCAN+U (U = 1.4 eV on Ti)", "starting_structure": "a calculated one from the Alexandria database"}, "values": {"magnetic_order": "antiferromagnetic", "kind_of_order_is_decided_in_this_method": false, "net_moment_μB_per_formula_unit": 0.0, "site_moments_μB": {"Ti": [0.69, -0.69]}, "list_of_orders": [{"order": "spins opposed in all of the Ti–Ti pairs at 3.70 Å, half at 5.27 Å, none at 6.25 Å, all at 7.42 Å and none at 7.44 Å", "energy_meV_per_magnetic_atom": -0.4}, {"order": "the ground state's order (spins opposed in all of the Ti–Ti pairs at 3.70 Å, half at 5.27 Å, none at 6.25 Å, none at 7.42 Å and all at 7.44 Å)", "energy_meV_per_magnetic_atom": -0.3}, {"order": "spins opposed in all of the Ti–Ti pairs at 3.70 Å, half at 5.27 Å, all at 6.25 Å, half at 7.42 Å and half at 7.44 Å", "energy_meV_per_magnetic_atom": -0.3}, {"order": "spins opposed in half of the Ti–Ti pairs at 3.70 Å, 1/4 at 5.27 Å, none at 6.25 Å, all at 7.42 Å and half at 7.44 Å", "energy_meV_per_magnetic_atom": -0.2}, {"order": "parallel spins", "energy_meV_per_magnetic_atom": 0}]}, "ground_state": {"method": "r²SCAN+U", "program": "dft", "energy_above_hull_meV_per_atom": 41}, "notes_on_the_results": {"notes": ["By their coarse meshes of k-points, the list's energies can be several meV off.", "The lowest orders that were compared lie within 1 meV per magnetic atom of each other, so in this method the crystal would order only below about 10 K, if at all, unless other pairs of spins couple more strongly.", "The magnetic order is undecided, since the lowest states are too close to rank with confidence. One of them has a net moment of 1.0 μB per formula unit, and the values are for another. Spins are opposed in all of the Ti–Ti pairs at 3.70 Å and in half at 5.27 Å. The spins form alternating (001) layers, 3.3 Å apart.", "This is the lowest state found from nine collinear starts. The list's distances and energies, per Ti, are from rougher runs with fewer k-points, on the structure relaxed from parallel spins. With the full k-points, and relaxed only where that promised a gain, this state lies 0.3 meV per Ti below parallel spins. Relaxing this order promised next to no gain, so its structure is the one to which the parallel start relaxed. The gap depends on the order: in r²SCAN+U and on the same k-points, another state, with a net moment of 1.0 μB per formula unit, has a gap that is 0.20 eV narrower. The list leaves out further states, from −0.1 up.", "The electrons with a U may settle in several states, and this is the lowest that a search found in this cell."]}}